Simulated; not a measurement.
{"formula": "Sc4P3S", "space_group": "Cmmm", "property": "surface energy and work function", "of": {"face": "(2 0 1)", "termination": "Sc4P3S, with Sc4P3S at 2.65 Å beneath it as cut"}, "method": {"name": "r²SCAN on a slab", "program": "dft", "known_error": "In our r²SCAN tests, work functions were 0.2 eV too low on average and up to 0.7 (37 faces of 16 crystals), and five elements' mean surface energies within 21% of measurement; compounds' are untested."}, "notes": ["The surface stress is rough: in our test on one face of a metal, it went from 0.8 to 1.9 N/m with the mesh and the thickness.", "The cut breaks 10.7 Sc–P (2.62 to 2.65 Å), 3.6 Sc–S (2.67 Å) and 1.8 Sc–Sc (3.66 Å) bonds per nm², for the two new faces together.", "The slab is bare and stoichiometric. A learned potential (PET-OMat) chose its cut and starting positions, from which r²SCAN relaxed it. A reconstruction may have been missed, and no other thickness was tried."], "structure": {"cell": {"a": 7.488, "b": 10.579, "c": 3.741}, "sites": [["Sc", "4g", 0.2553, 0, 0], ["Sc", "4j", 0, 0.252, 0.5], ["P", "2c", 0.5, 0, 0.5], ["P", "4e", 0.25, 0.25, 0], ["S", "2d", 0, 0, 0.5]], "relaxed_in": "r²SCAN", "starting_structure": "a calculated one from the Alexandria database", "slab": {"atoms": 32, "thickness_A": 10.6, "surface_cell": {"a": 7.48, "b": 7.48, "gamma": 90.0}}}, "values": {"surface_energy_J_per_m2": 0.77, "work_function_eV": 3.66, "tensile_surface_stress_averaged_over_directions_N_per_m": 1.8, "outer_atoms_move_out_from_slab_middle_A": {"Sc": -0.13, "P": 0.1, "S": 0.03}}, "ground_state": {"method": "r²SCAN", "program": "dft", "energy_above_hull_meV_per_atom": 2, "magnetic_order": "none"}, "run_times": {"this_property": ["The learned potential PET-OMat, first guess at the structure, which DFT may not use (8 atoms): 13 s on 4 vCPUs (AMD EPYC).", "The learned potential PET-OMat, screening and relaxations of candidate slabs, 3 runs (at most 112 atoms): from 17 s (1 face) to 93 s (13 faces) on 16 vCPUs (AMD EPYC), summing to 2.4 min.", "r²SCAN relaxation in a fixed cell, 3 runs (cell with vacuum, 4 steps): from 25 s (24 atoms, 50 k-points) to 35 s (48 atoms, 30 k-points) on 16 vCPUs, summing to 87 s.", "r²SCAN single point, 6 runs: from 14 s (16 atoms, 792 k-points) to 1.9 min (48 atoms, 72 k-points, cell with vacuum) on 16 vCPUs, summing to 4.3 min.", "Together these used 2.2 vCPU-hours.", "These runs were for 3 cuts of its faces together."]}}